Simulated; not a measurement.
{"formula": "Nb4N3", "space_group": "I4/mmm", "property": "thermal expansion", "method": {"name": "the quasi-harmonic approximation to first order (Grüneisen's relation), by finite displacements in r²SCAN", "program": "The DFT code for the forces and stresses, with our own scripts for the phonons and their sums", "known_error": "In our test of r²SCAN on 24 metals, mostly elements, the mean coefficient near 300 K was typically 10% from the measured one, and nine in ten were within 27%, while along an axis r²SCAN and PBEsol differed by up to 7 × 10⁻⁶/K in seven metals, and by 17 in a layered one."}, "notes": ["The phonons are frozen waves at 3 special wavevectors, in supercells of up to 28 atoms, with the crystal pulled and pushed by up to 0.8%.", "The modes and the stiffness are kept as at 0 K, so above 300 K a real crystal's coefficient usually rises further than these do.", "The full quasi-harmonic approximation, which lets the crystal soften as it swells and here, as a simplification, takes each frequency as a straight line in the strain, is no surer than the first order.", "The middle third of the modes may mix unlike ones, so its mean frequency may be that of none of them.", "The listed modes are at the volume of 0 K, and their Grüneisen parameters are for pressure from all sides. A single mode's is less sure than a group's, above all at a low frequency.", "In a metal the axes are much less sure than their mean.", "Left out are defects, melting and other changes of phase, and any anharmonicity beyond the modes' shift with strain.", "A mean coefficient is over the directions, and at one temperature unless a range is named. The bulk moduli are Reuss's bound. Those at 0 and 300 K are the static lattice's at those temperatures' volumes, so they have only the softening that comes from swelling. The modes are grouped by frequency, and their Grüneisen parameters are weighted by heat capacity. Those, the thermal pressures and any compliances are at the volume of 0 K with zero-point motion, and the mean coefficient is the thermal pressure over three times the modulus there.", "Wavevectors q are in the reciprocal axes of the conventional cell."], "structure": {"cell": {"a": 4.397, "c": 8.61}, "sites": [["Nb", "4c", 0, 0.5, 0], ["Nb", "4e", 0, 0, 0.2596], ["N", "2a", 0, 0, 0], ["N", "4d", 0, 0.5, 0.25]], "relaxed_in": "r²SCAN", "starting_structure": "a calculated one from the Materials Project"}, "values": {"mean_linear_expansion_at_300_K_1e-6_per_K": 7.0, "expansion_by_axis_at_300_K_1e-6_per_K": {"a": 6.0, "b": 6.0, "c": 8.9}, "thermal_pressure_by_axis_at_300_K_MPa_per_K": {"a": 5.7, "b": 5.7, "c": 7.0}, "compliances_at_0_K_per_TPa": {"S11 + S12": 1.53, "S13": -0.38, "S33": 1.9}, "mean_linear_expansion_by_temperature_1e-6_per_K": {"100 K": 3.6, "200 K": 5.8, "300 K": 7.0, "400 K": 7.6, "500 K": 7.9, "700 K": 8.3, "1000 K": 8.5, "1300 K": 8.6}, "mean_linear_expansion_from_300_to_1000_K_1e-6_per_K": 8.1, "fully_quasi_harmonic_expansion_at_300_K_1e-6_per_K": 7.3, "electrons_part_of_expansion_1e-6_per_K": 0.1, "mean_gruneisen_parameter_at_300_K": 2.19, "mean_frequency_by_third_of_the_modes_cm-1": {"lowest": 131, "middle": 286, "highest": 545}, "gruneisen_parameter_by_third_of_the_modes": {"lowest": 2.5, "middle": 2.0, "highest": 1.9}, "part_of_mean_expansion_by_third_of_the_modes_1e-6_per_K": {"lowest": 3.2, "middle": 2.2, "highest": 1.4}, "thermal_pressure_at_300_K_MPa_per_K": 6.1, "zero_point_swelling_percent_of_volume": 0.55, "volume_at_300_K_Å3_per_atom": 12.0, "density_at_300_K_g_per_cm3": 8.18, "static_bulk_modulus_GPa": 299, "bulk_modulus_at_0_K_GPa": 293, "bulk_modulus_at_300_K_GPa": 289, "heat_capacity_at_constant_pressure_at_300_K_J_per_K_mol_atoms": 20.4, "specific_heat_at_300_K_J_per_g_K": 0.345, "electrons_part_of_heat_capacity_J_per_K_mol_atoms": 0.3, "calculated_wavevectors": [{"at": "q = (1/4, 1/4, 1/2)", "percent_of_zone": 50.0, "modes_as_cm-1_and_gruneisen_parameter": [[109, 3.9], [112, 3.3], [123, 1.2], [129, 2.2], [137, 2.5], [146, 2.7], [167, 2.6], [167, 2.0], [174, 2.08], [204, 1.9], [215, 1.8], [224, 1.81], [510, 2.1], [512, 2.19], [520, 2.08], [537, 1.55], [545, 1.9], [546, 1.86], [548, 1.85], [562, 1.93], [564, 2.06]]}, {"at": "q = (1/4, 1/4, 0)", "percent_of_zone": 25.0, "modes_as_cm-1_and_gruneisen_parameter": [[89, 0.7], [106, 4.7], [108, 2.6], [114, 2.5], [141, 2.3], [145, 1.6], [155, 3.0], [169, 2.1], [175, 1.85], [191, 2.1], [212, 1.89], [216, 2.52], [500, 2.18], [504, 2.24], [518, 2.17], [527, 1.93], [537, 1.58], [541, 1.9], [548, 1.85], [549, 1.89], [584, 1.92]]}, {"at": "q = (1/4, 1/4, 1)", "percent_of_zone": 25.0, "modes_as_cm-1_and_gruneisen_parameter": [[107, 3.7], [121, 3.4], [136, 1.9], [141, 1.5], [154, 3.1], [156, 1.2], [158, 1.9], [165, 2.6], [168, 1.8], [175, 2.01], [229, 1.7], [251, 2.02], [509, 2.2], [521, 2.13], [527, 2.01], [530, 2.28], [536, 1.55], [548, 1.86], [550, 1.9], [552, 1.61], [577, 1.96]]}]}, "measured": ["Measured on NbN0.75 (alloy, tetragonal, I4/mmm): density 8.32 g/cm³ (300 K, 42.9 at.% N)."], "ground_state": {"method": "r²SCAN", "program": "dft", "energy_above_hull_meV_per_atom": 80, "magnetic_order": "none"}, "notes_on_the_results": {"notes": ["As a check, a set that samples the zone more coarsely (2 special wavevectors, in supercells of up to 28 atoms) gives a mean coefficient of 6.9 × 10⁻⁶/K and a mean Grüneisen parameter of 2.17, both at 300 K. Along an axis the two sets' coefficients differ by up to 1.3 × 10⁻⁶/K. Both sets were chosen by the learned potentials PET-OMAD and PET-OMat, which give 7.2 and 8.0 × 10⁻⁶/K for the mean coefficient at 300 K, on structures that the potentials relaxed and DFT didn't.", "In the coarser set of wavevectors, the Grüneisen parameters of the groups of modes differ by up to 0.03, and their mean frequencies by up to 3%.", "No mode at these wavevectors has a negative Grüneisen parameter.", "In DFT the crystal has no imaginary mode at the wavevectors that were calculated for these numbers, near the volume that zero-point motion gives it. The electrons are smeared by 0.25 eV, which can hide an instability that comes from states near the Fermi level. The crystal is stable throughout the zone in the learned potentials PET-OMAD and PET-OMat, on structures that the potentials relaxed and DFT didn't. But in the learned potential PET-MAD, which relaxes the structure in place of DFT, the crystal has an imaginary mode of 109i cm⁻¹ at rest or under a slight strain. None of the distortions that DFT tried, which a separate search in learned potentials chose and which were frozen in with nothing relaxed, lowers its energy by as much as 0.3 meV per atom. If it has a very soft mode after all, so few wavevectors miss what that adds.", "A separate calculation of its harmonic spectrum, by frozen waves, found no imaginary mode at its own wavevectors."]}, "run_times": {"this_property": ["The learned potential PET-OMAD, relaxation, and quasi-harmonic phonons in supercells (7-atom unit cell): 94 s on 4 vCPUs (AMD EPYC).", "The learned potential PET-MAD, relaxation, and quasi-harmonic phonons in supercells (7-atom unit cell): 2.2 min on 4 vCPUs (AMD EPYC).", "The learned potential PET-OMat, relaxation, and quasi-harmonic phonons in supercells (7-atom unit cell): 94 s on 4 vCPUs (AMD EPYC).", "The learned potential PET-MAD, search for soft phonons and shears in small supercells, with nothing relaxed (7-atom unit cell, 9 irreducible q-points): 34 s on 4 vCPUs (AMD EPYC).", "The learned potential PET-OMat, search for soft phonons and shears in small supercells, with nothing relaxed (7-atom unit cell, 9 irreducible q-points): 25 s on 4 vCPUs (AMD EPYC).", "r²SCAN single point, 4 runs: from 5 s (7 atoms, 1,024 k-points) to 17 s (21 atoms, 400 k-points) on 4 vCPUs, summing to 42 s.", "r²SCAN single point, 54 runs: from 11 s (14 atoms, 512 k-points) to 38 s (28 atoms, 96 k-points) on 16 vCPUs (AMD EPYC), summing to 27 min.", "r²SCAN single point, 13 runs (7 atoms, 1,024 k-points): 13 to 20 s each on 4 vCPUs (AMD EPYC), summing to 3.2 min.", "Together these used 7.9 vCPU-hours."]}}